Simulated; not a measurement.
{"formula": "Al(SO4)(OH)", "space_group": "C2/c", "property": "band gap", "method": {"name": "HSE06, without phonons or spin–orbit coupling, but for the values that name the coupling", "program": "dft"}, "notes": ["Coordinates of k are in the reciprocal axes of the conventional cell."], "structure": {"cell": {"a": 7.116, "b": 7.056, "c": 7.016, "beta": 119.27}, "sites": [["Al", "4a", 0, 0, 0], ["H", "4e", 0, 0.2222, 0.25], ["S", "4e", 0, 0.6234, 0.25], ["O", "4e", 0, 0.0853, 0.25], ["O", "8f", 0.0021, 0.2562, 0.5791], ["O", "8f", 0.1881, 0.502, 0.8457]], "relaxed_in": "r²SCAN", "starting_structure": "a calculated one from the Materials Project"}, "values": {"band_gap_eV": 8.11, "gap_type": "indirect", "valence_top_at": "zone-boundary point k = (0.5, 0.5, 0)", "conduction_bottom_at": "Γ", "least_direct_gap_eV": 8.24, "least_direct_gap_at": "Γ", "band_gap_with_spin_orbit_eV": 8.11}, "ground_state": {"method": "r²SCAN", "program": "dft", "energy_above_hull_meV_per_atom": 0, "band_gap_eV": 6.85, "magnetic_order": "none"}, "notes_on_the_results": {"notes": ["Spin–orbit coupling doesn't change the gap in r²SCAN on this structure, and so is taken not to change HSE06's."], "on_the_method": {"known_error": "In our tests on 19 crystals other than halides to which it gave over 6 eV, HSE06 missed the measured gap, mostly an edge of absorption, by 0.65 eV on average, and was usually too narrow."}}, "run_times": {"this_property": ["HSE06 single point with band energies (16 atoms, 45 k-points, bands at 5 k-points): 15 s on 16 vCPUs (AMD EPYC).", "r²SCAN+SOC single point with band energies (16 atoms, 64 k-points, with a search for the band edges over many further k-points): 10 s on 16 vCPUs (AMD EPYC).", "Together these used 6.7 vCPU-minutes.", "Of these, the runs added for a study of the band edges with spin–orbit coupling (methods run: r²SCAN+SOC) used 2.7 vCPU-minutes.", "A calculation may also rest on runs that weren't added for it."]}}